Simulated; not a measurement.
{"material": "amorphous Al₀.₅Y₀.₅O₁.₂₉N₀.₁₄ on GaN", "family": "amorphous insulators on GaN and silicon carbide", "design": {"channel": "GaN", "host": "Al", "guest": "Y", "share": 0.5, "nitrogen": 0.1}, "what": "one cell of amorphous Al₀.₅Y₀.₅O₁.₂₉N₀.₁₄", "formula": "Al23Y23N6O60", "method": "Quenched from the melt with the learned potential PET-MAD, which also gave the vibrations, and relaxed with its cell in r²SCAN (our DFT code). The gap with vibrations is from one snapshot, so its difference from the gap at rest is noisy. A gap is at Γ. It passes over one filled level for every 20 anions, and up to as many empty ones that are spread over fewer than ten atoms. The optical permittivity is from r²SCAN in VASP.", "check_against_measurements": {"summary": "Barriers for holes were compared with 18 photoemission values from three groups, mostly of simple oxides on GaN. A change of insulator within one group's values was 0.63 eV off, against 1.03 eV for predicting no change, but among the metal oxides alone it was hardly better than predicting no change. Barriers for electrons failed the same check (1.6 eV off, no better than no change), and oxynitrides, the interface's own dipole and the other properties are unchecked.", "properties": {"barrier for holes": {"bar": "missed, with an error in a change of 0.63 eV, where 0.5 was allowed and predicting no change gives 1.03", "least_change_taken_as_resolved": "0.65 eV"}}, "failed": {"barrier for electrons": "an error in a change of 1.63 eV, against a bar of 0.50 and 1.60 for predicting no change"}}, "known_limit": "Against 12 measured cases on GaN and SiC, ten of this method's conduction edges were within about 0.8 eV, as often high as low. MgO's was about 3 eV too low, and that of an oxide of Al and Ti 1.5 eV too high. So a change in the barrier for electrons between insulators was no better than predicting none.", "caveats": ["By our own rule, a cell is partly crystallised if its cations' strongest Bragg peak is over half a perfect crystal's. Glassy ones have 0.15 to 0.4 of it, and some lie between.", "The hybrid's gaps of these glasses can miss those of real films by about 2 eV either way. Silica's is 9.9 eV against a measured 8.9 (Afanas'ev and Stesmans, 2000), and MgO's barriers on GaN are 2.3 eV for holes and 0.1 for electrons, against a measured 1.2 and 2.8 (Supardan and colleagues, 2019)."], "quench_ps": 13.8, "partly_crystallised": false, "density_g_cm3": 3.889, "optical_permittivity_zz": 3.324, "gap_ev": {"r2scan": 3.302, "hse06": 4.176, "dielectric_dependent_pbe0": 5.323, "dielectric_dependent_pbe0_with_vibrations": 5.135}, "cations": {"Al": {"anions_around": 4.087, "median_bond_angstrom": 1.788}, "Y": {"anions_around": 6.391, "median_bond_angstrom": 2.318}}, "largest_force_left_ev_angstrom": 0.034, "structure_from_learned_potential": {"lattice_angstrom": [[11.67, 0.0, 0.0], [0.0, 11.67, 0.0], [0.0, 0.0, 11.67]], "sites_fractional": [["N", 0.0951, 0.735, 0.0503], ["O", 0.8238, 0.7993, 0.2996], ["Y", 0.1211, 0.5555, 0.4088], ["Y", 0.6412, 0.0234, 0.3533], ["Al", 0.8899, 0.1061, 0.1718], ["O", 0.8968, 0.3845, 0.3637], ["O", 0.8854, 0.8427, 0.9321], ["Al", 0.3171, 0.8925, 0.7816], ["Al", 0.4364, 0.4463, 0.7207], ["O", 0.6852, 0.3904, 0.84], ["Al", 0.5998, 0.4003, 0.1686], ["O", 0.5073, 0.0187, 0.2137], ["Y", 0.6628, 0.1264, 0.0304], ["Al", 0.476, 0.6975, 0.7504], ["Al", 0.7696, 0.389, 0.5743], ["Al", 0.4553, 0.1544, 0.1587], ["Y", 0.1604, 0.1987, 0.186], ["O", 0.1393, 0.6968, 0.5457], ["Al", 0.1548, 0.033, 0.5937], ["O", 0.4462, 0.3439, 0.8396], ["O", 0.5488, 0.7829, 0.8503], ["O", 0.6831, 0.4025, 0.4497], ["Y", 0.1844, 0.6029, 0.6965], ["Y", 0.2186, 0.3857, 0.8991], ["O", 0.3347, 0.174, 0.2418], ["O", 0.9774, 0.5616, 0.6955], ["O", 0.0335, 0.7971, 0.7577], ["Al", 0.9069, 0.667, 0.3236], ["O", 0.5626, 0.4836, 0.0435], ["O", 0.2926, 0.4675, 0.7362], ["O", 0.5944, 0.7444, 0.4004], ["O", 0.3228, 0.7349, 0.7753], ["O", 0.482, 0.4394, 0.5793], ["O", 0.0586, 0.149, 0.572], ["Y", 0.4295, 0.1517, 0.8234], ["Y", 0.5422, 0.2712, 0.5122], ["Y", 0.7996, 0.8758, 0.0988], ["O", 0.2223, 0.6098, 0.2526], ["O", 0.9101, 0.3362, 0.593], ["O", 0.8243, 0.9994, 0.4804], ["O", 0.3024, 0.5043, 0.0227], ["Al", 0.0421, 0.795, 0.6039], ["O", 0.9435, 0.5962, 0.453], ["O", 0.2719, 0.9179, 0.9295], ["N", 0.444, 0.9648, 0.7327], ["Y", 0.5829, 0.566, 0.4858], ["Y", 0.0343, 0.289, 0.4394], ["Y", 0.9679, 0.6691, 0.8964], ["Y", 0.6316, 0.9432, 0.7961], ["O", 0.772, 0.6163, 0.8819], ["Y", 0.8851, 0.1345, 0.6342], ["O", 0.595, 0.1876, 0.3669], ["O", 0.2402, 0.1881, 0.8616], ["O", 0.5566, 0.262, 0.1285], ["O", 0.9556, 0.9676, 0.1651], ["Al", 0.8036, 0.8911, 0.5851], ["Al", 0.096, 0.6691, 0.1888], ["O", 0.1345, 0.0858, 0.0327], ["Al", 0.5461, 0.8262, 0.5245], ["O", 0.061, 0.9258, 0.5385], ["N", 0.4895, 0.9574, 0.4667], ["Y", 0.2573, 0.6819, 0.9639], ["O", 0.0425, 0.7568, 0.3074], ["O", 0.9774, 0.5725, 0.2184], ["O", 0.8425, 0.961, 0.7165], ["O", 0.8534, 0.2122, 0.7953], ["O", 0.4432, 0.1752, 0.6286], ["O", 0.133, 0.5792, 0.8699], ["O", 0.4926, 0.7026, 0.5996], ["O", 0.4468, 0.099, 0.0158], ["Al", 0.1801, 0.0489, 0.8826], ["Al", 0.7085, 0.2484, 0.7855], ["Al", 0.5496, 0.4287, 0.9053], ["Y", 0.9933, 0.2133, 0.9194], ["O", 0.6681, 0.7403, 0.1453], ["O", 0.2802, 0.0402, 0.5159], ["Al", 0.4168, 0.0303, 0.5881], ["Y", 0.3871, 0.5629, 0.1715], ["O", 0.4314, 0.7088, 0.0582], ["Al", 0.8802, 0.6133, 0.5887], ["O", 0.6636, 0.8596, 0.6152], ["Al", 0.6916, 0.7225, 0.2904], ["O", 0.2043, 0.9834, 0.7304], ["O", 0.9753, 0.1892, 0.263], ["O", 0.0569, 0.3523, 0.801], ["Al", 0.0161, 0.4127, 0.673], ["Y", 0.3358, 0.9984, 0.3327], ["O", 0.6505, 0.9384, 0.9966], ["Al", 0.7657, 0.4419, 0.3314], ["O", 0.7535, 0.0424, 0.1944], ["N", 0.7452, 0.5385, 0.6241], ["Y", 0.448, 0.9098, 0.0621], ["O", 0.3106, 0.8888, 0.1815], ["O", 0.7491, 0.4004, 0.1894], ["O", 0.527, 0.482, 0.2768], ["O", 0.6999, 0.2649, 0.6312], ["Y", 0.988, 0.9343, 0.3575], ["O", 0.0272, 0.0396, 0.8445], ["O", 0.0842, 0.3249, 0.0519], ["O", 0.1236, 0.3686, 0.3014], ["Al", 0.9497, 0.9153, 0.8176], ["Y", 0.6088, 0.669, 0.9839], ["Al", 0.7008, 0.5357, 0.7758], ["O", 0.857, 0.1889, 0.0506], ["O", 0.7568, 0.5936, 0.3327], ["O", 0.8904, 0.7672, 0.5796], ["Y", 0.1397, 0.9183, 0.1137], ["O", 0.1146, 0.4349, 0.5561], ["N", 0.6252, 0.1356, 0.8447], ["N", 0.5349, 0.5543, 0.8001], ["O", 0.1449, 0.0182, 0.29], ["Y", 0.957, 0.3823, 0.1826]]}, "structure_after_r2scan": {"lattice_angstrom": [[11.739, -0.006, -0.026], [-0.006, 11.737, -0.086], [-0.026, -0.086, 11.496]], "sites_fractional": [["N", 0.0949, 0.7365, 0.0488], ["O", 0.8238, 0.7992, 0.3009], ["Y", 0.1158, 0.5506, 0.4042], ["Y", 0.6413, 0.0227, 0.3547], ["Al", 0.8918, 0.1068, 0.1737], ["O", 0.9012, 0.3868, 0.3632], ["O", 0.8862, 0.8446, 0.9317], ["Al", 0.3171, 0.8919, 0.7817], ["Al", 0.4363, 0.4475, 0.7204], ["O", 0.6853, 0.3919, 0.8405], ["Al", 0.5985, 0.4016, 0.1717], ["O", 0.5086, 0.0179, 0.2132], ["Y", 0.6641, 0.1289, 0.0329], ["Al", 0.4755, 0.6976, 0.7505], ["Al", 0.7692, 0.3877, 0.5739], ["Al", 0.4574, 0.1537, 0.1615], ["Y", 0.1617, 0.1982, 0.1885], ["O", 0.138, 0.6949, 0.5441], ["Al", 0.1551, 0.0317, 0.5931], ["O", 0.4481, 0.3444, 0.8375], ["O", 0.5481, 0.7839, 0.8524], ["O", 0.6852, 0.4001, 0.4463], ["Y", 0.1837, 0.5992, 0.6934], ["Y", 0.2174, 0.3862, 0.8985], ["O", 0.3353, 0.1717, 0.2426], ["O", 0.9734, 0.5634, 0.6984], ["O", 0.0337, 0.7988, 0.7575], ["Al", 0.9071, 0.668, 0.3225], ["O", 0.5612, 0.4845, 0.0463], ["O", 0.2941, 0.4681, 0.7368], ["O", 0.5934, 0.7404, 0.3982], ["O", 0.3235, 0.7346, 0.7751], ["O", 0.4804, 0.4398, 0.5764], ["O", 0.0593, 0.1469, 0.5718], ["Y", 0.43, 0.1528, 0.8247], ["Y", 0.5411, 0.2708, 0.5133], ["Y", 0.7993, 0.8774, 0.0984], ["O", 0.2205, 0.6109, 0.2523], ["O", 0.9089, 0.3351, 0.5934], ["O", 0.8245, 0.9987, 0.4804], ["O", 0.3021, 0.5053, 0.0228], ["Al", 0.0422, 0.7937, 0.602], ["O", 0.9411, 0.597, 0.4529], ["O", 0.2712, 0.9193, 0.9304], ["N", 0.4439, 0.965, 0.7351], ["Y", 0.5816, 0.5628, 0.4808], ["Y", 0.0354, 0.2877, 0.4413], ["Y", 0.9674, 0.6706, 0.8936], ["Y", 0.6316, 0.9442, 0.7966], ["O", 0.772, 0.6168, 0.8844], ["Y", 0.8864, 0.133, 0.6354], ["O", 0.591, 0.1848, 0.3661], ["O", 0.2403, 0.1885, 0.8623], ["O", 0.5542, 0.2641, 0.1303], ["O", 0.9555, 0.9689, 0.1639], ["Al", 0.8032, 0.8904, 0.5844], ["Al", 0.0949, 0.6701, 0.1876], ["O", 0.1322, 0.0859, 0.0316], ["Al", 0.546, 0.8236, 0.5228], ["O", 0.0608, 0.9244, 0.5388], ["N", 0.4905, 0.9549, 0.4663], ["Y", 0.257, 0.6815, 0.964], ["O", 0.0398, 0.7577, 0.3069], ["O", 0.9795, 0.5709, 0.2176], ["O", 0.8413, 0.9615, 0.7174], ["O", 0.8529, 0.2134, 0.7975], ["O", 0.4436, 0.173, 0.6272], ["O", 0.1321, 0.5788, 0.869], ["O", 0.4927, 0.7013, 0.5982], ["O", 0.4488, 0.0981, 0.0159], ["Al", 0.1802, 0.0496, 0.8811], ["Al", 0.709, 0.2491, 0.7863], ["Al", 0.5506, 0.4286, 0.9057], ["Y", 0.9957, 0.2129, 0.9195], ["O", 0.6668, 0.7454, 0.1444], ["O", 0.2808, 0.0374, 0.5165], ["Al", 0.4174, 0.0282, 0.5885], ["Y", 0.3861, 0.5653, 0.1739], ["O", 0.4305, 0.7076, 0.0586], ["Al", 0.8774, 0.6144, 0.5895], ["O", 0.6642, 0.858, 0.6134], ["Al", 0.6929, 0.722, 0.2897], ["O", 0.2055, 0.9823, 0.7303], ["O", 0.9781, 0.1886, 0.2671], ["O", 0.0553, 0.3532, 0.8019], ["Al", 0.012, 0.4151, 0.675], ["Y", 0.3373, 0.9966, 0.3321], ["O", 0.6528, 0.9429, 0.9966], ["Al", 0.7705, 0.4436, 0.3317], ["O", 0.7559, 0.0455, 0.1964], ["N", 0.7442, 0.5376, 0.6231], ["Y", 0.4487, 0.9099, 0.0589], ["O", 0.3117, 0.8878, 0.1786], ["O", 0.7475, 0.3997, 0.189], ["O", 0.5259, 0.4849, 0.2815], ["O", 0.6998, 0.2647, 0.63], ["Y", 0.9879, 0.9351, 0.3571], ["O", 0.0274, 0.0407, 0.8394], ["O", 0.0872, 0.324, 0.0529], ["O", 0.1255, 0.3668, 0.3032], ["Al", 0.9497, 0.9159, 0.8168], ["Y", 0.6063, 0.6682, 0.9846], ["Al", 0.7003, 0.5359, 0.7763], ["O", 0.8613, 0.1942, 0.0551], ["O", 0.7588, 0.5939, 0.3287], ["O", 0.8898, 0.7675, 0.5798], ["Y", 0.1406, 0.9192, 0.1127], ["O", 0.1119, 0.4374, 0.5592], ["N", 0.6259, 0.1368, 0.8447], ["N", 0.5351, 0.5549, 0.8015], ["O", 0.146, 0.0174, 0.2901], ["Y", 0.956, 0.3779, 0.1803]]}, "run_times": ["r²SCAN and HSE06 on the channel's crystal in our DFT code (4 atoms): 11 s on 16 vCPUs (Intel Xeon).", "melt, quench and vibrations of the glass with PET-MAD, 6 runs (112 atoms): 2,210 to 2,856 s each on 4 vCPUs (AMD EPYC).", "r²SCAN relaxation of the glass in our DFT code, 6 runs (112 atoms): 178 to 834 s each on 16 vCPUs (AMD EPYC, Intel Xeon).", "levels of the glass in our DFT code, once with HSE06 and twice with dielectric-dependent PBE0, 6 runs (112 atoms): 197 to 397 s each on 16 vCPUs (AMD EPYC, Intel Xeon).", "melt and quench of the insulator on the channel with PET-MAD, 10 runs (293 atoms): 1,160 to 1,787 s each on 16 vCPUs (AMD EPYC, Intel Xeon).", "r²SCAN relaxation of the stack in our DFT code, 10 runs (383 atoms): 338 to 972 s each on 16 vCPUs (AMD EPYC, Intel Xeon)."]}